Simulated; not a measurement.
{"property": "charge levels of a point defect", "host": "SiGe, ordered as zinc blende (the real alloy is random)", "formula": "SiGe", "space_group": "F-43m", "defect": "B on a site of Ge", "symbol": "B_Ge", "method": "The defects' values and the gaps are calculated by DFT, and not measured. The main ones are the hybrid HSE06's, with r²SCAN's beside them where those were obtained. The program is the DFT code, a plane-wave PAW code, at 420 eV, with one mean-value k-point in each supercell. In every functional the cell is held at r²SCAN's lattice, and the host's sites and the distances between them are r²SCAN's. At each charge r²SCAN relaxed many starts in the small cell (sites, bonds made or broken, spins and random moves), and the best of those in the main cell. HSE06 then relaxed the best few at the charges that might be stable, with further starts where a carrier might settle on one atom. In the main cell the lowest states' energies add r²SCAN's change from that k-point to a 2×2×2 mesh. Charged cells have Kumagai and Oba's correction (Phys. Rev. B 89, 195205), by our own code, with the static permittivity. Band edges are the perfect crystal's in the same functional, a hybrid's from a coarse mesh plus r²SCAN's change to a fine one, and they aren't shifted to the measured gap. As a check of the size, r²SCAN's lowest structures were relaxed again in the large cell. There is no spin–orbit coupling, dispersion term or vibrational energy. Each run's spin is collinear and fixed. Open shells with no net spin were tried only on dangling bonds in a covalent crystal, or where some moments had turned over by themselves. Holes on separate anions were mostly tried only with parallel spins, so their net spin is undecided.", "known_error": "Against 60 measured levels of pairs, most of them in Si and none a deep one in an oxide, this method's HSE06 missed by 0.09 eV on average and by at most 0.42, so close levels or spins may be in the wrong order, and 14 of the 60 came out metastable or at or beyond a band's edge. Against 18 measured binding energies HSE06 missed by 0.21 eV on average and by at most 0.74, nearly always binding too strongly. Other functionals' values weren't checked against measurements. Levels in wide-gap oxides and nitrides are probably less sure, since they move with the share of exact exchange. The large cell moved about 95% of r²SCAN's levels and bindings by 0.09 eV or less, though it tends to move a layered host's further. Searching 61 defects again, with three times the random moves, found a lower state in HSE06 for 5 of them, by 0.2 to 0.5 eV, and at 7 of 183 stable charges.", "definitions": "Each charge has the lowest sites, shape and spin that were found for it, so a level may join states on unlike sites. Levels are thermodynamic. Stable charges, structures and unlabelled values are HSE06's. A level at or just beyond an edge is of a localised state, and may lie inside the real gap, above all where HSE06's is too narrow. Another functional's values are for the same charges, from its own valence band, and may lie outside its own gap. They're left out where no such state was obtained in it, or its lowest isn't counted. A state isn't counted if a carrier has over 30% of its weight spread on the far half of the atoms, so shallow, hydrogen-like levels are missing, and such a donor or acceptor shows as charged across the gap. Nor is one in which the host breaks down at an extreme charge, by joining its anions with more holes than the parts bring or by further atoms leaving their sites, though most that have a milder charge's shape do count, as do most pairs with v_O at +2. Such states weren't searched in full. A state's energy is its cell's less the perfect cell's, with its electrons exchanged at the valence band's top and no reservoir for its atoms. Its nearest atoms are in Å from its middle. An atom's moment is the spin in its share of the cell, which can be a neighbour's dangling bond's. A small v is a vacancy.", "notes_with_values_in_HSE06_unless_they_name_another_method": [], "band_gap_eV": {"HSE06": 1.1, "r2SCAN": 0.77}, "stable_charges_in_HSE06": [-1], "charge_transition_levels": [], "states": [{"method": "HSE06", "charge": -1, "stable_for_fermi_levels_eV": [0.0, 1.1], "net_spin_μB": 0, "structure": "One B lies on a 4-fold site of Ge, with 4 Si at 2.08 to 2.09 Å.", "energy_eV": {"HSE06": 4140.835}, "of_which_Kumagai_Oba_correction_eV": 0.131, "nearest_atoms": ["B 0.00 0.00 0.00", "Si 1.20 1.21 1.20", "Si -1.21 -1.20 1.20", "Si 1.20 -1.20 -1.21", "Si -1.21 1.21 -1.21"]}], "search": {"charges_tried": [-3, -2, -1, 0, 1], "r2SCAN_relaxations_in_the_small_cell": 166, "r2SCAN_relaxations_in_the_main_cell": 6, "HSE06_relaxations": 1}, "host_crystal": {"lattice": "relaxed in r²SCAN", "primitive_cell_Å": ["2.7725 -2.7725 0.0000", "-2.7725 0.0000 -2.7724", "2.7725 2.7725 0.0000"], "atoms_Å": ["Ge 2.7725 2.7725 0.0000", "Si 1.3863 -1.3863 -1.3862"], "static_permittivity_in_r2SCAN_xx_yy_zz": [13.0, 13.0, 13.0], "supercells": {"small": {"atoms": 64, "nearest_image_Å": 11.1}, "main": {"atoms": 216, "nearest_image_Å": 16.6, "matrix": [[3, 6, 3], [3, 0, 3], [3, 0, -3]], "k_point": [0.23, -0.23, -0.25]}, "large": {"atoms": 512, "nearest_image_Å": 22.2}}}, "run_times": ["search of many r²SCAN relaxations, four at a time, in the small cell, 5 runs (64 atoms): 354 to 857 s each on 16 vCPUs (AMD EPYC).", "r²SCAN relaxation, in the main cell, 7 runs: 5 to 7 s each on one H100.", "HSE06 band edges, in the primitive cell (2 atoms): 12 s on 32 vCPUs (AMD EPYC).", "r²SCAN band edges, in the primitive cell, 2 runs (2 atoms): 7 to 19 s each on 32 vCPUs (AMD EPYC).", "HSE06 relaxation, in the main cell, 2 runs: 10 to 12 s each on one H100.", "r²SCAN single point, in the main cell on 2×2×2 k-points, 3 runs: 7 to 8 s each on one H100.", "r²SCAN single point, in the main cell: 4 s on one H100.", "r²SCAN relaxation, in the large cell, 2 runs: 13 to 15 s each on one H100."]}